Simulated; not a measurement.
{"formula": "Ag2Zr(SeO3)2F2", "space_group": "Cmce", "property": "point defect", "of": {"defect": "Cl on O's site", "site": ["O", "8f", 0, 0.2353, 0.9161]}, "method": {"name": "HSE06 supercell at one k-point, with the atoms held where r²SCAN left them after a search in PBEsol, and corrected for its size", "program": "VASP 6.6.1, with our DFT code for the band gap and the permittivities, and pydefect 0.10.1 for the correction"}, "notes": ["Only the nearest neighbours are listed, so longer bonds may be left out.", "The remaining notes are on the crystal's structure and ground state.", "r²SCAN puts Cu's and Ag's filled d levels too high, so such a compound's gap is typically 0.8 to 1.5 eV too narrow, and can close."], "caution": "Some of these results are doubtful; see the notes after them.", "values": {"host_band_gap_eV": 3.75, "stable_charges": [1, 0, -1], "transition_levels": [{"charges": "+1/0", "above_valence_band_eV": 1.4, "below_conduction_band_eV": 2.35}, {"charges": "0/-1", "above_valence_band_eV": 2.14, "below_conduction_band_eV": 1.61}]}, "structure": {"cell": {"a": 7.404, "b": 31.432, "c": 6.29}, "sites": [["Ag", "8d", 0.2204, 0, 0], ["Ag", "8e", 0.25, 0.2328, 0.25], ["Zr", "8e", 0.25, 0.1193, 0.25], ["Se", "8f", 0, 0.0756, 0.6623], ["Se", "8f", 0, 0.182, 0.8721], ["O", "8f", 0, 0.0243, 0.7364], ["O", "8f", 0, 0.2353, 0.9161], ["O", "16g", 0.183, 0.0741, 0.491], ["O", "16g", 0.1823, 0.1685, 0.0259], ["F", "8f", 0, 0.0933, 0.1215], ["F", "8f", 0, 0.1453, 0.3869]], "relaxed_in": "r²SCAN", "starting_structure": "a measured one from the Crystallography Open Database"}, "ground_state": {"method": "r²SCAN", "program": "our DFT code", "energy_above_hull_meV_per_atom": 0, "magnetic_order": "none"}, "notes_on_the_results": {"notes": ["Charges from +1 to −3 were calculated, in a supercell of 104 atoms whose images lie 9.7 Å apart. There, at one mean-value k-point, away from Γ, VASP relaxed 19 defect structures with PBEsol, and then, with r²SCAN, the best at each charge that the defect held. A relaxation stops, often at its first step in the second functional, once it is predicted to gain under 4 meV more in the first or 8 meV in the second, and that gain is counted. One that runs out of steps may have up to 50 meV left. The size correction (after Kumagai and Oba) uses a static permittivity of 8.8 to 10.7 by axis. Of three sites it is on the one that is lowest at a charge of +1, by 0.61 and 0.73 eV in PBEsol. Its other charges were started only there, and on another site its levels may differ. Of the four sites that O has, only three were calculated.", "VASP then ran HSE06 on four of the defect's structures and on the perfect cell, with the atoms held. Those are the states that were stable in r²SCAN or might become so, and the hybrid hasn't tested any other charge. The valence-band top is the perfect cell's highest level, moved by r²SCAN's step from its k-point to the true top, and the gap of 3.8 eV is HSE06's by our DFT code.", "As the Fermi level rises through the gap, the defect's charge goes from +1 to 0, then −1. (+1/0) lies 1.40 eV above the valence-band top and 2.35 eV below the conduction-band bottom. (0/−1) lies 2.14 eV above the valence-band top and 1.61 eV below the conduction-band bottom.", "Counting from the valence-band top, the study from r²SCAN's energies, in the same gap, has (+1/0) at 1.36 eV; (0/−1) at 2.11 eV.", "At a charge of +1, it has 1 Se at 2.41 Å and 4 Ag at 2.69 to 2.97 Å, where O had 1 Se at 1.70 Å and 4 Ag at 2.35 to 2.80 Å, and lies 0.4 Å off the site. At a charge of 0, with one unpaired electron and 56% of the atoms' spin on one Se, it has 4 Ag at 2.55 to 2.71 Å and 1 Se at 2.98 Å, where O had 1 Se at 1.70 Å and 4 Ag at 2.35 to 2.80 Å, and lies 0.8 Å off the site. At a charge of −1, it has 4 Ag at 2.49 to 2.67 Å and 1 F at 2.96 Å, where O had 1 Se at 1.70 Å and 4 Ag at 2.35 to 2.80 Å (of which 1 Se is now 3.27 Å away), and lies 1.0 Å off the site.", "HSE06 often makes so wide a gap too narrow, by a few tenths of an eV or, in the widest, by over 2 eV, so levels may lie further from one edge or both than is given, and one just inside the true gap may be missed."], "on_the_method": {"known_error": "Twenty donors' levels were 0.13 eV from measured ones on average, but the eight deeper than 0.1 eV were 0.3 off and the worst 1.2."}}, "run_times": {"this_property": ["Our DFT code, r²SCAN single point (52 atoms, 12 k-points): 22 s on 4 vCPUs (AMD EPYC).", "Our DFT code, HSE06 single point (52 atoms, 12 k-points): 2.9 min on 32 vCPUs (AMD EPYC).", "Our DFT code, r²SCAN single point with band energies (52 atoms, 32 k-points, bands at 4 k-points): 14 s on 16 vCPUs (AMD EPYC).", "Our DFT code, r²SCAN DFPT Γ-point phonons, permittivity and Born charges with their ground state (52 atoms, 32 k-points, further k-points of its own for the field's response): 7.3 min on 16 vCPUs (AMD EPYC).", "pydefect, finite-size charge corrections, 23 runs: 2 to 3 s each on 4 vCPUs (AMD EPYC), summing to 52 s.", "Its runs, timed or not, include those on the perfect crystal, and the semilocal search for the defect's structures."]}}